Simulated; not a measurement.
{"formula": "Li2MgHgI6", "space_group": "R3", "property": "band gap", "method": {"name": "HSE06, without phonons or spin–orbit coupling, but for the values that name the coupling", "program": "dft", "known_error": "In our tests on 150 semiconductors to which it gave 1 to 4 eV, HSE06 missed the measured gap by 0.3 eV on average, and was up to about 1 eV too narrow in ionic ones."}, "notes": ["The change that spin–orbit coupling makes to the gap is from HSE06 made self-consistent with it.", "In our tests on 16 gaps under 4 eV, HSE06 with the coupling was 0.2 eV narrower than measured on average, and it can be 1 eV narrower in an ionic crystal."], "caution": "The crystal's structure or ground state is in some doubt; see the notes after the results.", "structure": {"cell": {"a": 7.457, "c": 20.516}, "sites": [["Li", "3a", 0, 0, 0], ["Li", "3a", 0, 0, 0.4567], ["Mg", "3a", 0, 0, 0.6677], ["Hg", "3a", 0, 0, 0.2445], ["I", "9b", -0.0019, 0.6606, 0.3993], ["I", "9b", 0.0114, 0.3728, 0.2341]], "relaxed_in": "r²SCAN+rVV10", "starting_structure": "a calculated one from the Alexandria database"}, "values": {"band_gap_eV": 2.73, "gap_type": "direct", "valence_top_at": "Γ", "conduction_bottom_at": "Γ", "least_direct_gap_eV": 2.73, "band_gap_with_spin_orbit_eV": 2.43, "least_direct_gap_with_spin_orbit_eV": 2.43}, "ground_state": {"method": "r²SCAN+rVV10", "program": "dft", "energy_above_hull_meV_per_atom": 35, "band_gap_eV": 2.14, "band_gap_with_spin_orbit_eV": 1.87, "magnetic_order": "none"}, "notes_on_the_results": {"notes": ["The remaining notes are on the crystal's structure and ground state.", "The crystal's strongest bonds, judged by their lengths, formed layers before its relaxation, and now form a three-dimensional network."]}, "run_times": {"this_property": ["HSE06 single point with band energies, 2 runs (10 atoms): 32 s (3×3×3 k-mesh, bands at 5 k-points) and 35 s (16 k-points, bands at 1 k-point) on 16 vCPUs (Intel Xeon).", "HSE06+SOC single point with band energies (10 atoms, 16 k-points, bands at 1 k-point): 58 s on 32 vCPUs (Intel Xeon).", "Together these used 49 vCPU-minutes."]}}